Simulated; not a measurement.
{"formula": "BiZnF6", "space_group": "P-31c", "property": "orbital make-up of the electronic states", "method": {"name": "r²SCAN, with Löwdin's projections of the states", "program": "our DFT code", "known_error": "In our tests on 61 crystals, our DFT code and VASP agreed within 0.05 eV on a centre and 1 point on a share nine times in ten, but another choice of orbitals often changes a share by 10 to 60% of itself, and typically moves a centre by 0.1 eV, or by 0.3 for an early metal's d and 0.7 for a metal's p."}, "notes": ["Our DFT code projects the states on free atoms' orbitals, made orthogonal by Löwdin's method, and our own script averages over energy, so counts and shares are approximate.", "A shell's centre is the mean energy of the middle 80% of its filled states, over all its element's atoms, and its marks are the means around their 10% and 90% points. Its count includes its share of the bonds, so a formally empty shell has one too.", "What a shell has below the lowest energy that is counted, as in the 2s bands of N, O and F, is left out, so its count can be short.", "In our tests against measurement (in arXiv:1505.05245 and arXiv:2007.11150), r²SCAN put the d states of Zn and Cd 1.6 to 3.2 eV too high.", "Energies are from the Fermi level, and states are counted down to −12 eV, or −17 for Bi 6s and Zn 3d. A shell may have gaps between its marks, so its centre is a mean and needn't be a level. Weight in a distant band can pull a mark far out, and the centre too.", "Densities of states are of both spins, and are converged to about 5%, except beside narrow peaks and in dips. Those at the Fermi level are averaged over about 0.1 eV, so beside a steep edge they take in its tail.", "The rest of the states lies in shells that aren't named, such as most elements' outer s, or in no orbital, as between the atoms. Most metals' empty p shells aren't projected on, so their neighbours' counts and shares take in part of that weight.", "These states are calculated without spin–orbit coupling, which would split Bi 6p.", "The remaining notes are on the crystal's structure and ground state.", "Without a U, r²SCAN can turn an insulating oxide or halide with moments into a metal.", "r²SCAN can give a metal moments that are too large, or that the real one lacks, and can choose the wrong order."], "caution": "The crystal's structure or ground state is in some doubt; see the notes after the results.", "values": {"filled_shells": {"Bi 6s": {"electrons_per_atom": 1.5, "centre_eV": -8.09, "lower_mark_eV": -10.0, "upper_mark_eV": -0.2}, "Bi 6p": {"electrons_per_atom": 0.9, "centre_eV": -5.14, "lower_mark_eV": -6.3, "upper_mark_eV": -3.2}, "Zn 3d": {"electrons_per_atom": 9.9, "centre_eV": -4.27, "lower_mark_eV": -5.8, "upper_mark_eV": -2.1}, "F 2p": {"electrons_per_atom": 5.6, "centre_eV": -3.59, "lower_mark_eV": -5.8, "upper_mark_eV": -2.3}}, "states_at_the_fermi_level_per_eV_per_atom": 0.36, "mean_states_per_eV_per_atom_in_ranges_from_the_fermi_level": {"−1.5 to 0 eV": 0.083, "−0.3 to 0 eV": 0.29, "0 to 0.3 eV": 0.32, "0 to 1.5 eV": 0.084}, "shares_at_the_fermi_level_percent": {"F 2p": 62, "Bi 6s": 31, "Zn 3d": 4, "the rest": 3}, "states_at_the_fermi_level_per_eV_per_atom_of_its_element": {"Bi 6s": 0.9, "Bi 6p": 0.008, "Zn 3d": 0.12, "F 2p": 0.29}}, "structure": {"cell": {"a": 5.205, "c": 9.857}, "sites": [["Bi", "2b", 0, 0, 0], ["Zn", "2c", "1/3", "2/3", 0.25], ["F", "12i", 0.0352, 0.349, 0.1289]], "relaxed_in": "r²SCAN", "starting_structure": "a calculated one from the Alexandria database"}, "ground_state": {"method": "r²SCAN", "program": "our DFT code", "energy_above_hull_meV_per_atom": 61, "magnetic_order": "ferromagnetic", "kind_of_order_is_decided_in_this_method": false}, "notes_on_the_results": {"notes": ["Within 1.5 eV of the Fermi level the density of states, per eV and atom and averaged over about 0.1 eV, is highest (0.36) at +0.05 eV. It stays above half of that from −0.28 to +0.33 eV. Within 1.5 eV of the Fermi level it is lowest (0.000) at the upper end of that range.", "The remaining notes are on the crystal's structure and ground state.", "Another structure of this formula, one from the Materials Project in space group R-3, lies 8 meV per atom below the crystal.", "The magnetic order is undecided, since no order with opposed spins was tried.", "By the formula's charges, its Bi has a partly filled s shell, so in the real crystal those ions may split into two valences, and have no moments. In our tests the lowest forms of BaBiO₃, SrBiO₃ and BiO₂ had two Bi sites and no moments."]}, "run_times": {"this_property": ["Our DFT code, r²SCAN single point with density of states, 2 runs (16 atoms, 1,575-point k-mesh for the density of states, spin-polarised): 44 s (256 k-points) and 2.5 min (864 k-points) on 16 vCPUs (AMD EPYC)."]}}